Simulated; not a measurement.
{"formula": "CaMg2N2", "space_group": "P-3m1", "property": "relaxed structure and formation energy", "method": {"name": "r²SCAN", "program": "dft", "known_error": "On compounds other than oxides and halides in our tests, it missed measured formation enthalpies by 0.06 eV per atom and volumes by 1.6% on average. Its competing phases and elements may have used any of our builds. Put on one zero, their energies agreed within 0.13 meV per atom in nine of ten, but about one magnetic run in fifty ended in another state."}, "notes": ["A learned potential took the relaxation's first steps, and DFT finished it. No distortion of lower symmetry was looked for, except any that an order of spins or orbitals brings, so the crystal may be unstable against one.", "The hull is built from a list of measured and predicted phases of these elements, in the same method. Most of those were relaxed by a learned potential and then loosely by DFT, which in a few left the potential's cell as it was.", "The formation energy is relative to fcc Ca, hcp Mg and N₂ molecules.", "Our list of phases has no other structure of this formula, so none was compared.", "The gap in r²SCAN is typically 20 to 30% too narrow, by our tests."], "values": {"formation_energy_eV_per_atom": -0.98, "energy_above_hull_meV_per_atom": 0, "cohesive_energy_eV_per_atom": 4.0, "band_gap_eV": 2.77, "gap_is_direct": true, "least_direct_gap_eV": 2.77, "density_g_per_cm3": 2.96, "volume_Å3_per_atom": 13.07, "magnetic_order": "none", "dimensions_of_bonding": 3, "is_polar": false, "nearest_neighbours_Å": {"Mg–N": 2.11, "Ca–N": 2.6}, "neighbours": {"Ca": "6 N at 2.60 Å [CaN₆ octahedron, angles 85 to 95°]", "Mg": "4 N (3 at 2.11 and 1 at 2.26 Å) [MgN₄ tetrahedron, angles 105 to 113°]", "N": "4 Mg (3 at 2.11 and 1 at 2.26 Å) and 3 Ca at 2.60 Å"}, "shortest_distances_of_other_pairs_Å": {"Mg–Mg": 2.65, "Ca–Mg": 2.98, "Ca–Ca": 3.53}, "lowest_mixture_of_other_formulas": [{"formula": "Mg3N2", "space_group": "Ia-3", "share_of_atoms": 0.667, "formation_energy_eV_per_atom": -0.922, "structure_is_from": "the Materials Project"}, {"formula": "Ca3N2", "space_group": "Ia-3", "share_of_atoms": 0.333, "formation_energy_eV_per_atom": -0.953, "structure_is_from": "the Materials Project"}], "energy_above_that_mixture_meV_per_atom": -48}, "measured": ["The measured band gap is about 3.2 eV, a direct gap, at room temperature, by diffuse reflectance, on a polycrystal, taken here to be of the form with space group P-3m1 (Tsuji et al., arXiv:1902.10495, 2019).", "A measured gap includes the effects of vibrations and of spin–orbit coupling, which usually narrow it, and an optical one is lower again by the exciton's binding. Where the gap is indirect, a value that isn't said to be direct or indirect may be the lowest direct gap.", "Measured: band gap 3.2 eV (trigonal P-3m1, powder, 300 K, diffuse reflectance).", "Measured: band gap 3.25 eV (powder, optical reflectance)."], "structure": {"cell": {"a": 3.53, "c": 6.056}, "sites": [["Ca", "1a", 0, 0, 0], ["Mg", "2d", "1/3", "2/3", 0.3598], ["N", "2d", "1/3", "2/3", 0.7331]], "relaxed_in": "r²SCAN", "before_relaxation": {"source": "a calculated one from the Materials Project", "space_group": "P-3m1", "cell": {"a": 3.537, "c": 6.059}, "sites": [["Ca", "1a", 0, 0, 0], ["Mg", "2d", "1/3", "2/3", 0.3599], ["N", "2d", "1/3", "2/3", 0.7325]]}}, "notes_on_the_results": {"notes": ["Through its 6 N, Ca shares edges with 6 Ca and 6 Mg, and corners with 12 Mg. Through its 4 N, Mg shares edges with 3 Ca and 3 Mg, and corners with 6 Ca and 6 Mg (Mg–N–Mg 113°).", "The relaxed crystal is itself among the listed phases, one from the Materials Project, and the Materials Project or the COD lists a sample in its space group.", "No moments survive from a start with parallel spins.", "The band gap is direct, at Γ."]}, "run_times": {"relaxation_and_ground_state": ["r²SCAN single point, 2 runs (5 atoms): 4 s (196 k-points, spin-polarised) and 5 s (648 k-points) on 4 vCPUs (Intel Xeon).", "r²SCAN relaxation (5 atoms, 196 k-points, 5 steps): 5 s on 4 vCPUs (Intel Xeon).", "r²SCAN single point with band energies, 2 runs (5 atoms, 196 k-points): 3 s (bands at 3 k-points) and 6 s (bands at 117 k-points) on 4 vCPUs (Intel Xeon).", "Together these used 92 vCPU-seconds."]}}